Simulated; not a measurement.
{"formula": "CuGa3P2Se2", "space_group": "P-4m2", "property": "vacancy", "of": {"defect": "Se vacancy", "charge": 0}, "method": {"name": "r²SCAN supercell, relaxed in a fixed cell", "program": "dft", "known_error": "In 25 pure metals the vacancy's energy was 0.3 eV from the measured one on average and up to 1.1 eV off, and five vacancies other than O's in compounds with a gap were 0.2 to 1.1 eV too low; no alloy or metallic compound was checked, and of magnetic compounds only two oxides, whose O vacancies were 0.3 and 0.9 eV too high."}, "notes": ["It is in a supercell of 64 atoms that repeats every 11.0 Å.", "In the compound the chemical potential of Se is at most its element's, and wherever it is lower, the vacancy costs less by as much.", "Only the neutral defect was calculated, though in a crystal with a gap a charged one may cost less.", "The remaining notes are on the crystal's structure and ground state.", "r²SCAN puts Cu's and Ag's filled d levels too high, so such a compound's gap is typically 0.6 to 1.1 eV too narrow, and can close."], "values": {"formation_energy_with_its_atom_put_in_its_element_eV": 3.07, "the_same_with_no_atom_moved_eV": 3.85, "element_as": "trigonal Se (space group P3_121)", "change_of_net_moment_muB": 0.0}, "structure": {"cell": {"a": 3.884, "c": 11.143}, "sites": [["Cu", "1a", 0, 0, 0], ["Ga", "1d", 0, 0, 0.5], ["Ga", "2f", 0.5, 0.5, 0.2578], ["P", "2g", 0, 0.5, 0.3783], ["Se", "2g", 0, 0.5, 0.8745]], "relaxed_in": "r²SCAN", "starting_structure": "a calculated one, made by putting other elements into a structure from the Materials Project or the Crystallography Open Database and relaxing it with the learned potential PET-OMat"}, "ground_state": {"method": "r²SCAN", "program": "dft", "energy_above_hull_meV_per_atom": 8, "magnetic_order": "none"}, "notes_on_the_results": {"notes": ["Relaxing moves the nearest atoms: 2 Cu by 0.50 Å outwards; 2 Ga by 0.42 Å inwards. The only distance that shortens by 0.4 Å or more, to under 3.6 Å, is Ga–Ga, from 3.88 to 2.83 Å.", "The crystal's gap in r²SCAN is 0.85 eV, and the vacancy leaves no level deep in it, and no free electrons or holes. Its empty levels lie down to about 0.1 eV under the conduction band, and its filled levels lie in the valence band or near it, so any electrons that it frees lie that low, which doesn't rule out a deep donor.", "A learned potential (PET-OMat) gave DFT its first guess. It also pushed the atoms around this vacancy to look for other minima, and the lowest that it reached in that way led DFT to the same energy as another starting structure. From the undistorted crystal, DFT reached the same energy."]}, "run_times": {"this_property": ["The learned potential PET-OMat, relaxations of a supercell with a vacancy (63 atoms, 1 defect position): 40 s on 16 vCPUs (AMD EPYC).", "r²SCAN relaxation in a fixed cell, 4 runs (8 k-points): from 29 s (63 atoms, 6 steps) to 45 s (63 atoms, 8 steps) on 16 vCPUs (AMD EPYC), summing to 2.4 min.", "r²SCAN single point, 8 runs (63 atoms): from 26 s (8 k-points) to 56 s (8 k-points, spin-polarised) on 16 vCPUs (AMD EPYC), summing to 6.0 min.", "r²SCAN single point, 2 runs (8 atoms): 8 s (64 k-points) and 17 s (288 k-points) on 4 vCPUs (Intel Xeon).", "Together these used 2.5 vCPU-hours.", "Its runs, timed or not, include those on the perfect crystal, but not any shared ones behind its element's energy."]}}